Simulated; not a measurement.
{"formula": "CsRb3K4Br8", "space_group": "R-3m", "property": "band gap", "method": {"name": "HSE06, without phonons or spin–orbit coupling, but for the values that name the coupling", "program": "dft"}, "notes": ["Whether the gap is direct is left open, since the calculated cell is nearly 4 copies of a smaller one, whose bands it folds together.", "The change that spin–orbit coupling makes to the gap is from HSE06 made self-consistent with it."], "structure": {"cell": {"a": 9.514, "c": 23.474}, "sites": [["Cs", "3a", 0, 0, 0], ["Rb", "9e", 0.5, 0, 0], ["K", "3b", 0, 0, 0.5], ["K", "9d", 0.5, 0, 0.5], ["Br", "6c", 0, 0, 0.2458], ["Br", "18h", 0.1631, 0.8369, 0.5772]], "relaxed_in": "r²SCAN+rVV10", "starting_structure": "a calculated one from the Alexandria database"}, "values": {"band_gap_eV": 5.55, "gap_type": null, "least_direct_gap_eV": null, "band_gap_with_spin_orbit_eV": 5.38}, "ground_state": {"method": "r²SCAN+rVV10", "program": "dft", "energy_above_hull_meV_per_atom": 14, "band_gap_eV": 4.89, "magnetic_order": "none"}, "notes_on_the_results": {"on_the_method": {"known_error": "In our tests on ten ionic halides to which it gave 4 to 6 eV, HSE06 was 1.1 to 2.6 eV narrower than the measured band gap."}}, "run_times": {"this_property": ["HSE06 single point (16 atoms, 2×2×2 k-mesh): 7 s on 16 vCPUs (AMD EPYC).", "r²SCAN+SOC single point with band energies (16 atoms, 2×2×2 k-mesh, with a search for the band edges over many further k-points): 9 s on 16 vCPUs (AMD EPYC).", "HSE06 single point with band energies (16 atoms, 9 k-points, bands at 3 k-points): 15 s on 16 vCPUs (AMD EPYC).", "HSE06+SOC single point (16 atoms, 9 k-points): 35 s on 16 vCPUs (AMD EPYC).", "r²SCAN single point, 2 runs (16 atoms): 9 s (16 k-points) and 16 s (4×4×4 k-mesh) on 4 vCPUs (AMD EPYC).", "r²SCAN single point with band energies (16 atoms, 16 k-points, bands at 26 k-points): 11 s on 16 vCPUs (AMD EPYC).", "r²SCAN single point with band energies (16 atoms, 16 k-points, bands at 3 k-points): 15 s on 4 vCPUs (Intel Xeon).", "Together these used 23 vCPU-minutes."]}}